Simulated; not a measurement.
{"formula": "Cu2HgI2Cl2", "space_group": "P2", "property": "relaxed structure and formation energy", "method": {"name": "r²SCAN+rVV10", "program": "dft"}, "notes": ["The values with spin–orbit coupling rest on a further run, with no atom moved. All the others leave it out.", "The hull is built from a list of measured and predicted phases of these elements, in the same method. Most of those were relaxed by a learned potential and then loosely by DFT, which in a few left the potential's cell as it was.", "In our tests the cohesive energies of 22 transition metals missed by 0.4 eV per atom on average, and a compound carries its elements' errors in proportion.", "A label such as Cu1 counts that element's sites, in the structure's order.", "Our list of phases has no other structure of this formula, so none was compared.", "r²SCAN binds monovalent Cu in halides too weakly against divalent Cu and the metal, by 0.3 to 0.5 eV for each Cu atom in our tests against measurement. So it makes the real CuCl, CuBr and CuI unstable, and halides with less Cu too stable.", "r²SCAN+rVV10 puts Cu's and Ag's filled d levels too high, so such a compound's gap is typically 1 to 2 eV too narrow, and can close."], "caution": "Some of these results are doubtful; see the notes after them.", "structure": {"cell": {"a": 5.84, "b": 5.281, "c": 6.29, "beta": 95.84}, "sites": [["Cu", "1a", 0, 0, 0], ["Cu", "1c", 0.5, 0.6031, 0], ["Hg", "1b", 0, 0.4696, 0.5], ["I", "2e", 0.2959, 0.2788, 0.2328], ["Cl", "2e", 0.2284, 0.8084, 0.7733]], "relaxed_in": "r²SCAN+rVV10", "before_relaxation": {"source": "a calculated one from the Open Quantum Materials Database", "space_group": "P2", "cell": {"a": 5.844, "b": 5.636, "c": 6.331, "beta": 94.65}, "sites": [["Cu", "1a", 0, 0, 0], ["Cu", "1c", 0.5, 0.5512, 0], ["Hg", "1b", 0, 0.498, 0.5], ["I", "2e", 0.2869, 0.2592, 0.2375], ["Cl", "2e", 0.2348, 0.7807, 0.7927]]}}, "values": {"formation_energy_eV_per_atom": -0.464, "energy_above_hull_meV_per_atom": 41, "cohesive_energy_eV_per_atom": 2.54, "band_gap_eV": 0.51, "gap_is_direct": true, "least_direct_gap_eV": 0.51, "density_g_per_cm3": 5.61, "volume_Å3_per_atom": 27.57, "magnetic_order": "none", "formation_energy_with_spin_orbit_eV_per_atom": -0.458, "band_gap_with_spin_orbit_eV": 0.47, "least_direct_gap_with_spin_orbit_eV": 0.47, "dimensions_of_bonding": 3, "is_polar": true, "nearest_neighbours_Å": {"Cu–Cl": 2.29, "Cu–I": 2.6, "Hg–I": 2.72}, "neighbours": {"Cu1": "2 Cl at 2.29 Å (127° apart) and 2 I at 2.60 Å [CuCl₂I₂ tetrahedron, angles 102 to 127°]", "Cu2": "2 Cl at 2.29 Å (124° apart) and 2 I at 2.62 Å [CuCl₂I₂ tetrahedron, angles 98 to 124°]", "Hg": "2 I at 2.72 Å and 2 Cl at 2.73 Å [HgI₂Cl₂, with angles of 98, 99, 109 and 137°]", "I": "2 Cu at 2.60 and 2.62 Å and 1 Hg at 2.72 Å", "Cl": "2 Cu at 2.29 Å (103° apart) and 1 Hg at 2.73 Å"}, "shortest_distances_of_other_pairs_Å": {"Cu–Cu": 3.59}, "lowest_mixture_of_other_formulas": [{"formula": "Cu3Cl4", "space_group": "I-42m", "share_of_atoms": 0.5, "formation_energy_eV_per_atom": -0.725, "structure_is_from": "OQMD"}, {"formula": "HgI2", "space_group": "Cmc2_1", "share_of_atoms": 0.429, "formation_energy_eV_per_atom": -0.332, "structure_is_from": "the Materials Project"}, {"formula": "Cu", "share_of_atoms": 0.071}], "energy_above_that_mixture_meV_per_atom": 41}, "notes_on_the_results": {"notes": ["DFT reaches this structure both by itself and after a learned potential has taken the relaxation's first steps. No distortion of lower symmetry was looked for, except any that an order of spins or orbitals brings, so the crystal may be unstable against one.", "With a gap as narrow as this crystal's, r²SCAN+rVV10 can put the wrong valley lowest, as it does in Ge.", "Through its 2 I and 2 Cl, each Cu shares corners with 4 Cu (Cu–Cl/I–Cu 103 to 112°) and 4 Hg. Through its 2 I and 2 Cl, Hg shares corners with 8 Cu.", "The formation energy is relative to fcc Cu, solid Hg, solid I₂ and Cl₂ molecules.", "No lower state came from starting with parallel or opposed spins.", "The band gap is direct, at Γ.", "Spin–orbit coupling changes the gap by at most a third, and on average narrows the direct gaps by under a third of the least one, so the bands are taken not to be inverted by it."], "on_the_method": {"known_error": "On compounds with a large volume per atom in our tests, it missed measured formation enthalpies by 0.06 eV per atom and volumes by 1.7% on average. Its competing phases and elements may have used any of our builds. Put on one zero, their energies agreed within 0.13 meV per atom in nine of ten, but about one magnetic run in fifty ended in another state."}}, "run_times": {"relaxation_and_ground_state": ["The learned potential PET-MAD, first guess at the structure, which DFT may not use (7 atoms): 18 s on 4 vCPUs (Intel Xeon).", "r²SCAN+rVV10 single point, 8 runs (7 atoms): from 10 s (75 k-points, light settings) to 50 s (48 k-points, spin-polarised) on 4 vCPUs (Intel Xeon), summing to 3.7 min.", "r²SCAN+rVV10 relaxation (7 atoms, 90 k-points, 7 steps): 16 s on 16 vCPUs (Intel Xeon).", "r²SCAN+rVV10 relaxation, 2 runs (7 atoms, 48 k-points): 13 s (2 steps) and 22 s (6 steps) on 4 vCPUs (Intel Xeon).", "r²SCAN+rVV10 single point with band energies (7 atoms, 120 k-points, bands at 204 k-points): 22 s on 16 vCPUs (Intel Xeon).", "r²SCAN+rVV10 single point with band energies (7 atoms, 120 k-points, bands at 5 k-points): 12 s on 4 vCPUs (Intel Xeon).", "r²SCAN+rVV10+SOC single point with band energies, 2 runs (7 atoms, 75 k-points): 18 s (with a search for the band edges over many further k-points) and 24 s (bands at 13 k-points) on 16 vCPUs (Intel Xeon).", "Together these used 41 vCPU-minutes."]}}